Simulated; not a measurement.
{"formula": "NdP5O14", "space_group": "P2_1/c", "property": "relaxed structure and formation energy", "method": {"name": "r²SCAN", "program": "our DFT code", "known_error": "On compounds of trivalent lanthanides with 4f in the core in our tests, it missed measured volumes by 1.5% and five formation enthalpies by 0.1 eV per atom on average. Its competing phases and elements may have used any of our builds. Put on one zero, their energies agreed within 0.13 meV per atom in nine of ten, but about one magnetic run in fifty ended in another state."}, "notes": ["A learned potential took the relaxation's first steps, and DFT finished it. No distortion of lower symmetry was looked for, except any that an order of spins or orbitals brings, so the crystal may be unstable against one.", "The hull is built from a list of measured and predicted phases of these elements, in the same method. Most of those were relaxed by a learned potential and then loosely by DFT, which in a few left the potential's cell as it was.", "A label such as P1 counts that element's sites, in the structure's order.", "The formation energy is relative to double hcp Nd, black P (measured enthalpies usually start from red P or else from white P, which lies higher) and O₂ molecules.", "Nd is calculated as trivalent, with its 4f electrons held in the core, so their moment and levels are left out. Its PAW file is pslibrary's, regenerated with an added f projector that was set by agreement with VASP.", "Holding 4f in the core leaves false steps in formation energy from one lanthanide to the next. In our tests against measurement, and relative to La₂O₃, the sesquioxides in plain r²SCAN are bound too weakly by 0.4 eV for each Pr, 0.25 for Nd and 0.1 for Sm, and too strongly by up to 0.1 for Tb to Er and 0.2 for Tm. Gd's and Lu's, with 4f in the valence, are 0.15 and 0.2 too weak on that scale. The steps are smaller in alloys. The energy above the hull mostly cancels these steps. A frozen 4f shell overstates the lanthanides' contraction. In our r²SCAN tests against measured cells, insulators' volumes were typically 2% too large with Pr or Nd and 1 to 2% too small with Dy to Tm, against 0.5% too large with Y, La or Lu.", "The gap in r²SCAN is usually too narrow, but the 4f levels that are left out, above all Pr's and Tb's, can really lie inside a wide gap, and make the real one narrower still."], "values": {"formation_energy_eV_per_atom": -2.534, "energy_above_hull_meV_per_atom": 0, "band_gap_eV": 6.34, "gap_is_direct": true, "least_direct_gap_eV": 6.34, "density_g_per_cm3": 3.35, "volume_Å3_per_atom": 12.97, "magnetic_order_without_4f_moments": "none", "dimensions_of_bonding": 3, "is_polar": false, "nearest_neighbours_Å": {"P–O": 1.46, "Nd–O": 2.4}, "neighbours": {"Nd": "8 O at 2.40 to 2.51 Å [NdO₈ square antiprism]", "P1, P2, P3, P4 and P5": "4 O at 1.46 to 1.63 Å", "O1, O2, O3, O6, O7, O9, O13 and O14": "1 P at 1.46 to 1.48 Å and 1 Nd at 2.40 to 2.51 Å", "O4, O5, O8, O10, O11 and O12": "2 P at 1.56 to 1.63 Å (131 to 140° apart)"}, "lowest_mixture_of_other_formulas": [{"formula": "NdP3O9", "space_group": "C222_1", "share_of_atoms": 0.65, "formation_energy_eV_per_atom": -2.713, "structure_is_from": "the Materials Project"}, {"formula": "P2O5", "space_group": "Pnma", "share_of_atoms": 0.35, "formation_energy_eV_per_atom": -2.118, "structure_is_from": "the Materials Project"}], "energy_above_that_mixture_meV_per_atom": -29}, "measured": ["Measured at 290 K: a = 8.758 Å, b = 8.994 Å, c = 13.026 Å and β = 90.51° (Cramer and Cole, Journal of Solid State Chemistry, 2018; COD 1560957). The relaxed volume is 1.1% larger. In the measured cell, the relaxed fractional coordinates put every atom within 0.07 Å of its measured place.", "Measured: density 3.5 g/cm³ (monoclinic I).", "Measured: density 3.37 g/cm³ (monoclinic I, from lattice constants).", "Measured: volume 12.81 Å³/atom (260 K, diffraction).", "Measured: volume 12.87 Å³/atom (300 K, diffraction).", "Measured: volume 12.79 Å³/atom (170 K, diffraction)."], "structure": {"cell": {"a": 8.795, "b": 9.036, "c": 13.058, "beta": 90.65}, "sites": [["Nd", "4e", 0.223, 0.1907, 0.0015], ["P", "4e", 0.0101, 0.5075, 0.7047], ["P", "4e", 0.1858, 0.7462, 0.4998], ["P", "4e", 0.2525, 0.5477, 0.1647], ["P", "4e", 0.2757, 0.5519, 0.8369], ["P", "4e", 0.492, 0.0028, 0.8253], ["O", "4e", 0.0329, 0.6858, 0.9928], ["O", "4e", 0.0835, 0.1189, 0.8494], ["O", "4e", 0.0875, 0.1148, 0.1516], ["O", "4e", 0.0877, 0.5678, 0.2057], ["O", "4e", 0.1324, 0.5999, 0.7721], ["O", "4e", 0.2099, 0.5847, 0.4984], ["O", "4e", 0.2678, 0.0951, 0.3836], ["O", "4e", 0.2749, 0.6927, 0.1009], ["O", "4e", 0.2807, 0.0902, 0.6089], ["O", "4e", 0.2957, 0.684, 0.9133], ["O", "4e", 0.3605, 0.5795, 0.2578], ["O", "4e", 0.4141, 0.5816, 0.7658], ["O", "4e", 0.4169, 0.1153, 0.1261], ["O", "4e", 0.423, 0.123, 0.8854]], "relaxed_in": "r²SCAN", "before_relaxation": {"source": "a measured one from the Crystallography Open Database", "space_group": "P2_1/c", "cell": {"a": 8.758, "b": 8.994, "c": 13.026, "beta": 90.51}, "sites": [["Nd", "4e", 0.2229, 0.1902, 0.0013], ["P", "4e", 0.0078, 0.5056, 0.7049], ["P", "4e", 0.1867, 0.7462, 0.4999], ["P", "4e", 0.2553, 0.5482, 0.1646], ["P", "4e", 0.2734, 0.552, 0.8366], ["P", "4e", 0.4933, 0.0024, 0.8256], ["O", "4e", 0.0326, 0.6853, 0.9944], ["O", "4e", 0.0845, 0.1197, 0.8488], ["O", "4e", 0.0854, 0.1163, 0.1517], ["O", "4e", 0.0925, 0.571, 0.2085], ["O", "4e", 0.1263, 0.5973, 0.7743], ["O", "4e", 0.2102, 0.584, 0.4985], ["O", "4e", 0.2706, 0.0947, 0.3841], ["O", "4e", 0.2785, 0.6908, 0.0986], ["O", "4e", 0.2786, 0.092, 0.6109], ["O", "4e", 0.2941, 0.6843, 0.912], ["O", "4e", 0.3669, 0.5814, 0.2555], ["O", "4e", 0.4084, 0.5813, 0.7621], ["O", "4e", 0.4169, 0.1174, 0.1241], ["O", "4e", 0.4217, 0.1207, 0.8846]]}}, "notes_on_the_results": {"notes": ["Through its 8 O, Nd shares corners with 8 P. Through their 4 O, P1, P2 and P5 each share corners with 2 Nd and 2 P (P–O–P 131 to 140°). Through their 4 O, P3 and P4 each share corners with 1 Nd and 3 P (P–O–P 131 to 140°).", "Another structure of this formula, one from the Materials Project in space group Pmna, lies 1 meV per atom above the crystal, which counts as a tie, and has nearly the same volume.", "The relaxed crystal is itself among the listed phases, one from the Materials Project, and the Materials Project or the COD lists a sample in its space group.", "No moments survive from a start with parallel spins.", "The band gap is direct, at Γ."]}, "run_times": {"relaxation_and_ground_state": ["The learned potential PET-OMat, first guess at the structure, which DFT may not use (80 atoms): 28 s on 4 vCPUs (AMD EPYC).", "Our DFT code, r²SCAN single point, 2 runs (80 atoms): 21 s (12 k-points, spin-polarised) and 23 s (36 k-points) on 16 vCPUs (AMD EPYC).", "Our DFT code, r²SCAN relaxation (80 atoms, 12 k-points, 9 steps): 29 s on 16 vCPUs (AMD EPYC).", "Our DFT code, r²SCAN single point with band energies, 2 runs (80 atoms, 12 k-points): 21 s (bands at 5 k-points) and 54 s (bands at 49 k-points) on 16 vCPUs (AMD EPYC).", "Together these used 41 vCPU-minutes."]}}